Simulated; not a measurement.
{"formula": "Pt12ZnGa3", "space_group": "P4/mmm", "property": "plasma frequency and Fermi velocity", "method": {"name": "r²SCAN", "program": "The DFT code and BoltzTraP2 26.3.1", "known_error": "In our tests on 28 metals, its plasma frequencies missed the measured ones by 13% in the median and were mostly too high, most of all in the magnets Fe and FeSn, at 1.7 and 2.6 times the measured."}, "notes": ["BoltzTraP2 interpolated the bands from 1467 irreducible k-points. The sums over the Fermi surface are at 300 K, without spin–orbit coupling. The plasma frequency is Drude's, unscreened. All electrons are taken to have one mean free path λ, which isn't calculated. Correlations that make electrons heavier are left out."], "values": {"plasma_frequency_eV": 4.44, "rms_fermi_velocity_1e5_m_per_s": 3.9, "resistivity_times_mean_free_path_1e-16_ohm_m2": 10.4, "lowest_plasma_frequency_eV": 4.0, "highest_plasma_frequency_eV": 4.64, "resistivity_times_mean_free_path_along_best_axis_1e-16_ohm_m2": 9.57, "resistivity_times_mean_free_path_along_worst_axis_1e-16_ohm_m2": 12.7}, "structure": {"cell": {"a": 3.905, "c": 15.619}, "sites": [["Pt", "1a", 0, 0, 0], ["Pt", "1b", 0, 0, 0.5], ["Pt", "2g", 0, 0, 0.2502], ["Pt", "4i", 0, 0.5, 0.1248], ["Pt", "4i", 0, 0.5, 0.3748], ["Zn", "1c", 0.5, 0.5, 0], ["Ga", "1d", 0.5, 0.5, 0.5], ["Ga", "2h", 0.5, 0.5, 0.2484]], "relaxed_in": "r²SCAN", "starting_structure": "a calculated one from the Alexandria database"}, "ground_state": {"method": "r²SCAN", "program": "dft", "energy_above_hull_meV_per_atom": 19, "magnetic_order": "none"}, "notes_on_the_results": {"notes": ["The plasma frequency is 4.64 eV in the ab plane and 4.00 along c, with a root mean square of 4.44. On their own k-mesh, these sums have 0.74 states per eV and atom at the Fermi level.", "The resistivity times λ is 9.57 × 10⁻¹⁶ Ω m² in the ab plane and 12.7 along c, with a harmonic mean of 10.4."]}, "run_times": {"this_property": ["r²SCAN single point with band energies, 11 runs (16 atoms, 196 k-points): from 9 s (bands at 44 k-points) to 96 s (bands at 320 k-points) on 16 vCPUs, summing to 6.5 min.", "BoltzTraP2, band interpolation and Boltzmann transport, 5 runs (16 atoms): from 3 s (14 bands, 44 irreducible k-points) to 18 s (14 bands, 1,467 irreducible k-points) on 4 vCPUs (AMD EPYC), summing to 39 s.", "Together these used 1.8 vCPU-hours."]}}